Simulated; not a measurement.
{"formula": "YFeO3", "space_group": "Pnma", "property": "infrared spectrum", "method": {"name": "r²SCAN+U (U = 2.5 eV on Fe), from the harmonic vibrations at Γ and the Born charges, with those charges from Berry phases, and with the electronic permittivity in HSE06", "program": "dft", "known_error": "In our tests of r²SCAN on 200 measured infrared and Raman lines of 41 crystals, half of the frequencies were within 1.6% and nine in ten within 7%, soft ones worst, but no intensity was compared with a measurement; none of those tests was on a magnet."}, "notes": ["In our tests HSE06's electronic permittivity was 5% below the measured one in MnO, and 7 to 25% below PBEsol+U's in four oxides.", "By symmetry, the optical modes are 7Ag + 5B1g + 7B2g + 5B3g, seen in Raman spectra alone; 9B1u + 7B2u + 9B3u, seen in infrared spectra alone; and 8Au, seen in neither.", "The lines are at their harmonic, transverse frequencies. Stability away from Γ wasn't calculated. Intensities are areas, averaged over directions and for a mole of the formula as it's written. A relative one has the largest as 100, and is null where symmetry forbids the line. Brackets give the direction of the field that is absorbed. Only the main shares of the kinetic energy are given. A line with no motion named may still stretch bonds.", "The remaining notes are on the crystal's structure and ground state.", "In our tests on oxides, the gap in r²SCAN with a U missed measured ones by 0.5 eV on average, and was about as often too wide as too narrow.", "r²SCAN+U can choose the wrong magnetic order, or give one to a crystal that really has none."], "structure": {"cell": {"a": 5.602, "b": 7.628, "c": 5.286}, "sites": [["Y", "4c", 0.0687, 0.25, 0.4811], ["Fe", "4a", 0, 0, 0], ["O", "4c", 0.459, 0.25, 0.6128], ["O", "8d", 0.1958, 0.558, 0.6929]], "relaxed_in": "r²SCAN+U (U = 2.5 eV on Fe)", "starting_structure": "a measured one from the Crystallography Open Database"}, "values": {"infrared_active_lines": 25, "strongest_line_cm-1": 318, "its_intensity_km_per_mol": 906, "total_intensity_km_per_mol": 5148, "highest_polar_longitudinal_frequency_cm-1": 673, "lines": [{"frequency_cm-1": 98, "symmetry": "Au", "relative_intensity": null, "raman_active": false, "kinetic_energy": "Y 63%, O 21%, Fe 16%"}, {"frequency_cm-1": 127, "symmetry": "B3u (∥ a)", "relative_intensity": 0, "raman_active": false, "kinetic_energy": "Y 67%, Fe 28%"}, {"frequency_cm-1": 141, "symmetry": "B1u (∥ c)", "relative_intensity": 0, "raman_active": false, "kinetic_energy": "Y 65%, Fe 31%"}, {"frequency_cm-1": 146, "symmetry": "B2g", "relative_intensity": null, "raman_active": true, "kinetic_energy": "Y 95%"}, {"frequency_cm-1": 150, "symmetry": "Ag", "relative_intensity": null, "raman_active": true, "kinetic_energy": "Y 95%"}, {"frequency_cm-1": 158, "symmetry": "B3g", "relative_intensity": null, "raman_active": true, "kinetic_energy": "Y 89%"}, {"frequency_cm-1": 162, "symmetry": "B2u (∥ b)", "relative_intensity": 26, "raman_active": false, "kinetic_energy": "O 51%, Fe 39%"}, {"frequency_cm-1": 171, "symmetry": "Au", "relative_intensity": null, "raman_active": false, "kinetic_energy": "Fe 53%, Y 25%, O 22%"}, {"frequency_cm-1": 174, "symmetry": "B2u (∥ b)", "relative_intensity": 10, "raman_active": false, "kinetic_energy": "Fe 58%, Y 31%"}, {"frequency_cm-1": 174, "symmetry": "B1g", "relative_intensity": null, "raman_active": true, "kinetic_energy": "Y 66%, O 34%"}, {"frequency_cm-1": 175, "symmetry": "Ag", "relative_intensity": null, "raman_active": true, "kinetic_energy": "Y 75%, O 25%"}, {"frequency_cm-1": 197, "symmetry": "B1u (∥ c)", "relative_intensity": 29, "raman_active": false, "kinetic_energy": "Y 46%, O 32%, Fe 22%"}, {"frequency_cm-1": 205, "symmetry": "Au", "relative_intensity": null, "raman_active": false, "kinetic_energy": "Fe 89%"}, {"frequency_cm-1": 214, "symmetry": "B2g", "relative_intensity": null, "raman_active": true, "kinetic_energy": "Y 95%"}, {"frequency_cm-1": 217, "symmetry": "B3u (∥ a)", "relative_intensity": 0, "raman_active": false, "kinetic_energy": "Fe 58%, Y 40%"}, {"frequency_cm-1": 241, "symmetry": "Au", "relative_intensity": null, "raman_active": false, "kinetic_energy": "O 60%, Fe 40%"}, {"frequency_cm-1": 241, "symmetry": "B3u (∥ a)", "relative_intensity": 44, "raman_active": false, "kinetic_energy": "O 52%, Fe 41%"}, {"frequency_cm-1": 258, "symmetry": "B1u (∥ c)", "relative_intensity": 58, "raman_active": false, "kinetic_energy": "Fe 69%, O 28%"}, {"frequency_cm-1": 262, "symmetry": "B1g", "relative_intensity": null, "raman_active": true, "kinetic_energy": "O 79%, Y 21%"}, {"frequency_cm-1": 267, "symmetry": "B2u (∥ b)", "relative_intensity": 39, "raman_active": false, "kinetic_energy": "Fe 75%, O 24%"}, {"frequency_cm-1": 273, "symmetry": "Ag", "relative_intensity": null, "raman_active": true, "kinetic_energy": "O 74%, Y 26%"}, {"frequency_cm-1": 290, "symmetry": "B1u (∥ c)", "relative_intensity": 20, "raman_active": false, "kinetic_energy": "Fe 64%, O 29%"}, {"frequency_cm-1": 308, "symmetry": "B3u (∥ a)", "relative_intensity": 14, "raman_active": false, "kinetic_energy": "O 73%"}, {"frequency_cm-1": 310, "symmetry": "Au", "relative_intensity": null, "raman_active": false, "kinetic_energy": "Fe 77%, O 20%"}, {"frequency_cm-1": 313, "symmetry": "B2g", "relative_intensity": null, "raman_active": true, "kinetic_energy": "O 95%"}, {"frequency_cm-1": 314, "symmetry": "B2u (∥ b)", "relative_intensity": 6, "raman_active": false, "kinetic_energy": "Fe 83%"}, {"frequency_cm-1": 318, "symmetry": "B3u (∥ a)", "relative_intensity": 100, "raman_active": false, "kinetic_energy": "Fe 55%, O 43%", "motion": "stretches Fe–O"}, {"frequency_cm-1": 323, "symmetry": "B3g", "relative_intensity": null, "raman_active": true, "kinetic_energy": "O 89%"}, {"frequency_cm-1": 337, "symmetry": "Ag", "relative_intensity": null, "raman_active": true, "kinetic_energy": "O 99%"}, {"frequency_cm-1": 340, "symmetry": "B1u (∥ c)", "relative_intensity": 5, "raman_active": false, "kinetic_energy": "O 89%"}, {"frequency_cm-1": 353, "symmetry": "B2u (∥ b)", "relative_intensity": 73, "raman_active": false, "kinetic_energy": "O 84%", "motion": "stretches Fe–O"}, {"frequency_cm-1": 354, "symmetry": "B3u (∥ a)", "relative_intensity": 0, "raman_active": false, "kinetic_energy": "Fe 43%, O 37%, Y 20%"}, {"frequency_cm-1": 358, "symmetry": "B2g", "relative_intensity": null, "raman_active": true, "kinetic_energy": "O 97%"}, {"frequency_cm-1": 359, "symmetry": "B1g", "relative_intensity": null, "raman_active": true, "kinetic_energy": "O 93%"}, {"frequency_cm-1": 361, "symmetry": "Au", "relative_intensity": null, "raman_active": false, "kinetic_energy": "O 80%, Fe 17%", "motion": "stretches Fe–O"}, {"frequency_cm-1": 367, "symmetry": "B1u (∥ c)", "relative_intensity": 21, "raman_active": false, "kinetic_energy": "Fe 62%, Y 22%, O 17%"}, {"frequency_cm-1": 408, "symmetry": "B1u (∥ c)", "relative_intensity": 44, "raman_active": false, "kinetic_energy": "O 81%, Fe 17%"}, {"frequency_cm-1": 417, "symmetry": "Ag", "relative_intensity": null, "raman_active": true, "kinetic_energy": "O 100%", "motion": "stretches Fe–O"}, {"frequency_cm-1": 423, "symmetry": "B3g", "relative_intensity": null, "raman_active": true, "kinetic_energy": "O 100%", "motion": "stretches Fe–O"}, {"frequency_cm-1": 425, "symmetry": "Ag", "relative_intensity": null, "raman_active": true, "kinetic_energy": "O 96%"}, {"frequency_cm-1": 426, "symmetry": "B1g", "relative_intensity": null, "raman_active": true, "kinetic_energy": "O 99%", "motion": "stretches Fe–O"}, {"frequency_cm-1": 433, "symmetry": "B3u (∥ a)", "relative_intensity": 28, "raman_active": false, "kinetic_energy": "O 84%", "motion": "stretches Fe–O"}, {"frequency_cm-1": 467, "symmetry": "B3g", "relative_intensity": null, "raman_active": true, "kinetic_energy": "O 100%"}, {"frequency_cm-1": 485, "symmetry": "Au", "relative_intensity": null, "raman_active": false, "kinetic_energy": "O 95%", "motion": "stretches Fe–O"}, {"frequency_cm-1": 490, "symmetry": "B2g", "relative_intensity": null, "raman_active": true, "kinetic_energy": "O 98%"}, {"frequency_cm-1": 492, "symmetry": "Ag", "relative_intensity": null, "raman_active": true, "kinetic_energy": "O 100%"}, {"frequency_cm-1": 493, "symmetry": "B2u (∥ b)", "relative_intensity": 1, "raman_active": false, "kinetic_energy": "O 97%", "motion": "stretches Fe–O"}, {"frequency_cm-1": 510, "symmetry": "B1u (∥ c)", "relative_intensity": 2, "raman_active": false, "kinetic_energy": "O 98%"}, {"frequency_cm-1": 524, "symmetry": "B3u (∥ a)", "relative_intensity": 14, "raman_active": false, "kinetic_energy": "O 97%", "motion": "stretches Fe–O"}, {"frequency_cm-1": 524, "symmetry": "Au", "relative_intensity": null, "raman_active": false, "kinetic_energy": "O 98%", "motion": "stretches Fe–O"}, {"frequency_cm-1": 528, "symmetry": "B2u (∥ b)", "relative_intensity": 21, "raman_active": false, "kinetic_energy": "O 98%", "motion": "stretches Fe–O"}, {"frequency_cm-1": 539, "symmetry": "B3u (∥ a)", "relative_intensity": 0, "raman_active": false, "kinetic_energy": "O 83%, Fe 15%"}, {"frequency_cm-1": 540, "symmetry": "B2g", "relative_intensity": null, "raman_active": true, "kinetic_energy": "O 100%"}, {"frequency_cm-1": 553, "symmetry": "B1u (∥ c)", "relative_intensity": 10, "raman_active": false, "kinetic_energy": "O 97%", "motion": "stretches Fe–O"}, {"frequency_cm-1": 609, "symmetry": "B1g", "relative_intensity": null, "raman_active": true, "kinetic_energy": "O 96%", "motion": "stretches Fe–O"}, {"frequency_cm-1": 626, "symmetry": "B2g", "relative_intensity": null, "raman_active": true, "kinetic_energy": "O 100%", "motion": "stretches Fe–O"}, {"frequency_cm-1": 649, "symmetry": "B3g", "relative_intensity": null, "raman_active": true, "kinetic_energy": "O 100%", "motion": "stretches Fe–O"}]}, "ground_state": {"method": "r²SCAN+U", "program": "dft", "energy_above_hull_meV_per_atom": 0, "magnetic_order": "antiferromagnetic"}, "notes_on_the_results": {"notes": ["The Born charges, as means over directions and each element's atoms, are 3.83 for Y, 3.95 for Fe and −2.59 for O."]}, "run_times": {"this_property": ["r²SCAN+U finite-difference Γ-point phonons with their ground state (20 atoms, 72 k-points, spin-polarised): 9.0 min on 16 vCPUs (AMD EPYC).", "r²SCAN+U single point with Berry-phase polarisation, 18 runs (20 atoms, 120 k-points, spin-polarised): 59 s to 1.8 min each on 16 vCPUs (AMD EPYC), summing to 27 min.", "HSE06 single point (20 atoms, 24 k-points, spin-polarised): 34 s on 16 vCPUs (AMD EPYC).", "HSE06 DFPT permittivity and Born charges with their ground state (20 atoms, 24 k-points, spin-polarised): 10 min on 32 vCPUs (AMD EPYC).", "Together these used 15 vCPU-hours."]}}